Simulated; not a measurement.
{"formula": "Cs2Tl3Cl5", "space_group": "C2/m", "property": "refractive index and optical absorption", "method": {"name": "r²SCAN+rVV10 by independent particles, moved to HSE06's gap, without excitons, local fields, phonons or spin–orbit coupling", "program": "dft", "known_error": "In our tests on 54 crystals with direct gaps over 1.2 eV, it missed the refractive index measured below the gap by 3% on average, while Abbe numbers were about a quarter too high, and absorption near the edge was often only half the measured."}, "notes": ["If p, d or f levels of Tl form a band edge, spin–orbit coupling mixes them, which can brighten a weak or forbidden transition, though not one that parity forbids, and can shrink the spread between polarisations.", "The onsets share the error of HSE06's gap. In our tests on ten halides of Tl or Pb, HSE06 without spin–orbit coupling missed the measured gap by 0.3 eV on average, either way.", "In our tests on five halides of Tl or Pb, HSE06's gap with the coupling was 0.4 to 1.0 eV narrower than the measured one.", "Coordinates of k are in the reciprocal axes of the conventional cell.", "The remaining notes are on the crystal's structure and ground state.", "Without spin–orbit coupling, the gap in r²SCAN+rVV10 of a halide of Tl or Pb is typically about 10% too narrow.", "With spin–orbit coupling a gap in r²SCAN+rVV10 is usually too narrow, so it needn't be nearer the real one than the gap without."], "caution": "Some of these results are doubtful; see the notes after them.", "structure": {"cell": {"a": 16.777, "b": 4.461, "c": 11.857, "beta": 126.5}, "sites": [["Cs", "4i", 0.1674, 0, 0.7657], ["Tl", "2a", 0, 0, 0], ["Tl", "4i", 0.3875, 0, 0.6307], ["Cl", "2d", 0, 0.5, 0.5], ["Cl", "4i", 0.2067, 0, 0.3051], ["Cl", "4i", 0.4036, 0, 0.0802]], "relaxed_in": "r²SCAN+rVV10", "starting_structure": "a calculated one from the Alexandria database"}, "values": {"refractive_index_at_long_wavelengths": 1.86, "electronic_permittivity": 3.45, "refractive_index_at_589_nm": 1.91, "refractive_index_at_589_nm_by_polarisation": {"along b": 1.87, "nearly perpendicular to the ab plane": 1.92, "at 5° from a": 1.94}, "birefringence_at_long_wavelengths": 0.056, "birefringence_at_589_nm": 0.062, "abbe_number": 22, "onset_of_direct_absorption_at_1_per_μm_eV": 3.77, "onset_above_band_gap_eV": 0.04, "onset_of_direct_absorption_at_10_per_μm_eV": 4.64, "direct_absorption_at_589_nm_per_μm": 0, "efficiency_of_an_ideal_solar_cell_0.5_μm_thick_by_direct_absorption_percent": 0.3}, "ground_state": {"method": "r²SCAN+rVV10", "program": "dft", "energy_above_hull_meV_per_atom": 52, "magnetic_order": "none"}, "notes_on_the_results": {"notes": ["Every transition is moved up by 0.62 eV, which makes the least direct gap 3.73 eV, as in HSE06. That is also its band gap.", "The transition across r²SCAN+rVV10's least direct gap, at the zone-boundary point k = (0.5, 0.5, 0), is weak: its Kane energy 2|p|²/m is 0.42 eV, as a mean over polarisations. The first transition at that point whose mean Kane energy is 1 eV or more lies 1.18 eV higher.", "Some polarisation reaches 1 per μm at 3.74 eV, and at 4.50 eV all of them do, a spread of 0.76 eV. The first polarisation lies along b and the last at 5° from a, 90° apart.", "Up to 11 eV, the mean ε₂, smoothed by 0.1 eV, has a peak of 4.8 at 6.3 eV.", "Spin–orbit coupling, which is left out, narrows the least direct gap by 0.16 eV, and may move the onsets by as much."]}, "run_times": {"this_property": ["HSE06 single point with band energies (10 atoms, 24 k-points, bands at 4 k-points): 20 s on 16 vCPUs (Intel Xeon).", "r²SCAN+rVV10 single point with independent-particle optics (10 atoms, 54 k-points, 107 bands, k·p interpolation between the k-points): 66 s on 4 vCPUs (Intel Xeon).", "r²SCAN+rVV10 single point with independent-particle optics (10 atoms, 54 k-points, 1 k-point for the optics, 25 empty bands): 44 s on 4 vCPUs (Intel Xeon).", "Together these used 13 vCPU-minutes."]}}